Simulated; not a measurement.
{"material": "amorphous SiO₂/largely crystalline HfO₂ with an oxide layer of 75% Tc and 25% Zr", "family": "dipole layers between amorphous silica and largely crystalline hafnia", "design": {"dopant": "Tc", "codopant": "Zr", "share": 25}, "added_cations_1e14_per_cm2": {"Tc": 5.44, "Zr": 1.81}, "method": "Learned potentials made this structure. NEP89 quenched the two films, and PET-MAD relaxed them, and then, with every mass set to 25 u, melted the middle of the stack at 5000 K, held it at 3200 K for 4.5 ps, cooled it to 1400 K in 9 ps and then to 100 K, and relaxed it. r²SCAN at 500 eV (PAW, Γ point, dipole correction) then relaxed it for up to 12 steps, towards 0.12 eV/Å. Atoms tagged 0 stayed where the potentials put them, and those tagged 2 moved as one body. The undoped stacks' and crystalline oxides' values were calculated beforehand in the DFT code, with the same PAW files. A threshold shift is the vacuum step of a blank, which is the same stack with a layer of HfO₂, less this stack's. In trials with Tc alone, no chain of bonds joined the silica to the hafnia in 8 of 11 cells. The shift of such a cell is that of two separate faces with the oxide between them, and not of a bonded gate stack.", "check_against_measurements": "This method missed its check: for six elements, differences between mean shifts were 0.32 V off, where 0.25 was allowed and predicting no change gives 0.44. That supports a large change's direction, and not its size. The other quantities are unchecked. No measured shift was compared for Tc. No measured shift was compared for Zr.", "limits": "There is no silicon channel, gate metal or fixed charge, and the layer was put at the interface by hand. The potentials have no explicit long-range electrostatics. PET-MAD's energies favour large dipoles more than r²SCAN's do, so it probably exaggerates differences between layers. The slab's free faces can set its gap. The melt's height is fixed by an assumed volume for each oxide, which the added thickness mostly repeats.", "note": "This is one small glass. Its step scatters from glass to glass by 0.6 to 1.2 V, depending on the layer, so only the mean of many is a prediction. A state's shares are as the DFT code divides it among the atoms, and another division would give other shares.", "zero_of_the_shifts": "The blank only adds HfO₂ to HfO₂, which should shift nothing, yet its vacuum step lies 0.26 ± 0.05 V from that of the stack with no layer, for an unknown cause. So the zero of these shifts is unsure by about that much, and those from the blank were mostly more negative than the measured ones. This layer's mean shift is negative from the blank and positive from the stack with no layer, so the calculation doesn't show which way it moves a threshold.", "r2SCAN": {"vacuum_step_hafnia_less_silica_eV": -0.861, "slab_gap_eV": 0.487, "highest_filled_state_shares": {"Si": 0.0, "O": 0.94, "Hf": 0.06, "Tc": 0.0, "Zr": 0.0}, "lowest_empty_state_shares": {"Si": 0.0, "O": 0.48, "Hf": 0.03, "Tc": 0.49, "Zr": 0.0}, "threshold_shift_V": -0.299, "largest_force_left_eV_per_angstrom": 0.256, "dopants": {"Tc": {"effective_coordination_number": 4.19, "oxygen_bond_angstrom": 1.754, "share_of_its_oxygens_on_Si": 0.07, "share_of_its_oxygens_on_Hf": 0.54}, "Zr": {"effective_coordination_number": 4.74, "oxygen_bond_angstrom": 2.04, "share_of_its_oxygens_on_Si": 0.2, "share_of_its_oxygens_on_Hf": 0.7}}, "Si_O_Si_bridges": 46, "oxygens_on_one_Si": 4, "O_O_bonds": 0}, "structure_from_the_learned_potentials": {"cell_angstrom": [10.5, 10.5, 32.0], "elements": "Si Si O O Si O Si O Si Si O O O O O O Si O O Si O O Si O O O O O Si O O O O Si O O Si Si O O Si O Si Si O O Si Si O O O O O O Si O O O O O O O Si O O Si O Si Si O O Si O O O O O O Hf O Hf O O O Hf O O O O O O O Hf O O Hf O O O Hf O Hf Hf Hf Hf O Hf O Hf Hf O Hf O O O O O Hf O O Hf Hf O O Hf Hf O O O O O O O O O Hf Hf O O O Hf O Hf Hf O O O Tc O O O O O O O O Tc Tc Zr O O O O O O Zr O Tc O O Tc O Tc O O O O", "tags": "010100001110000111011110010011111110011000011100010101100011100111101110222111122111211111221222111121221221211221212112212121111211122211211112111111111111111111111111111111111", "positions_angstrom": [[4.026, 0.804, 6.215], [7.928, 4.268, 13.167], [7.85, 9.579, 5.369], [8.36, 6.1, 9.951], [6.425, 9.243, 6.127], [7.815, 1.216, 8.583], [9.622, 6.257, 6.044], [5.628, 2.714, 8.862], [5.815, 5.85, 11.807], [3.285, 4.417, 11.764], [10.304, 6.241, 11.596], [0.784, 2.546, 5.524], [5.471, 4.987, 5.576], [0.204, 5.222, 5.344], [9.85, 6.064, 7.663], [5.525, 7.399, 11.989], [7.112, 2.43, 9.324], [1.763, 10.248, 9.812], [6.724, 6.075, 7.636], [7.144, 5.426, 9.098], [10.323, 4.369, 9.731], [3.665, 4.06, 10.25], [9.396, 5.161, 10.817], [9.876, 7.841, 5.697], [8.093, 5.905, 5.535], [2.734, 3.079, 12.531], [2.8, 4.302, 5.464], [1.184, 4.244, 7.537], [4.985, 8.892, 12.044], [7.734, 3.888, 8.983], [1.314, 6.424, 9.405], [2.753, 2.17, 8.938], [6.912, 3.052, 13.481], [4.029, 3.247, 8.922], [5.947, 5.51, 10.204], [3.598, 0.368, 7.749], [8.024, 10.09, 8.493], [1.247, 6.717, 11.048], [4.7, 9.264, 13.61], [4.524, 2.376, 6.059], [1.084, 0.961, 5.828], [5.212, 10.276, 5.743], [9.383, 9.387, 5.939], [7.308, 0.221, 11.243], [8.841, 4.029, 11.834], [4.853, 1.536, 12.809], [1.238, 4.073, 5.925], [2.177, 0.593, 8.537], [4.113, 4.438, 7.716], [3.689, 8.965, 11.101], [6.049, 7.687, 5.728], [2.321, 5.726, 11.765], [2.629, 0.649, 5.347], [7.128, 1.806, 10.82], [6.345, 1.556, 13.516], [6.734, 9.429, 7.729], [9.28, 9.691, 7.544], [1.032, 0.646, 7.415], [7.109, 5.595, 12.735], [4.66, 4.918, 12.453], [1.329, 8.305, 11.475], [10.432, 10.447, 5.246], [4.257, 4.004, 6.159], [7.461, 0.532, 12.851], [3.778, 4.766, 20.314], [2.254, 9.638, 11.249], [8.204, 9.88, 10.116], [0.467, 5.274, 8.557], [3.237, 1.613, 13.072], [5.959, 9.864, 11.222], [2.397, 0.393, 12.311], [6.55, 6.152, 6.042], [5.509, 9.791, 25.942], [7.975, 8.372, 24.6], [2.959, 9.914, 26.055], [7.227, 8.62, 14.872], [9.92, 9.75, 14.847], [0.229, 1.295, 24.028], [2.642, 6.553, 20.461], [10.482, 9.942, 26.098], [9.811, 1.368, 25.745], [1.208, 4.803, 20.24], [0.191, 8.148, 24.008], [4.817, 7.749, 16.865], [9.578, 4.705, 25.612], [10.167, 4.919, 16.539], [7.868, 9.353, 18.555], [6.614, 6.537, 22.453], [1.492, 3.094, 22.304], [0.252, 4.767, 23.984], [3.07, 6.572, 25.983], [7.999, 4.52, 24.428], [0.13, 1.204, 21.852], [0.574, 3.031, 25.892], [8.444, 6.397, 26.073], [6.73, 9.976, 24.372], [5.461, 10.1, 17.397], [1.281, 9.994, 22.436], [9.386, 2.964, 22.024], [0.245, 4.379, 18.387], [5.538, 1.316, 24.136], [5.014, 8.297, 21.888], [4.214, 8.254, 25.494], [1.904, 3.027, 24.366], [5.086, 1.083, 21.769], [2.726, 8.281, 24.079], [1.615, 9.978, 24.449], [5.428, 4.864, 23.986], [4.266, 1.068, 25.746], [7.747, 6.451, 20.739], [1.308, 1.201, 16.752], [9.636, 8.047, 25.65], [0.384, 6.457, 25.954], [3.971, 6.593, 22.066], [2.804, 4.819, 24.139], [6.891, 2.414, 21.761], [5.791, 1.758, 26.754], [0.014, 4.702, 21.927], [9.124, 8.21, 20.324], [8.661, 2.977, 26.454], [6.94, 6.346, 24.556], [7.948, 9.928, 20.633], [8.049, 0.887, 25.024], [9.092, 4.354, 20.023], [4.333, 4.955, 25.648], [5.457, 1.381, 18.425], [9.596, 2.144, 15.221], [5.42, 8.341, 23.875], [4.023, 9.997, 21.963], [3.49, 3.032, 25.817], [1.387, 6.438, 22.271], [9.342, 6.347, 21.983], [8.835, 1.326, 20.238], [5.562, 6.784, 25.93], [2.744, 1.163, 24.225], [1.697, 6.482, 24.385], [5.901, 8.425, 18.714], [8.714, 7.584, 16.628], [6.022, 4.31, 26.434], [4.14, 1.745, 19.847], [2.606, 3.016, 20.415], [6.681, 10.226, 22.351], [0.174, 8.272, 21.792], [6.851, 2.825, 25.514], [3.006, 1.508, 14.692], [7.418, 3.386, 16.445], [0.003, 8.974, 17.976], [9.21, 7.946, 18.19], [6.138, 0.942, 15.01], [4.169, 2.907, 22.08], [7.18, 6.87, 18.74], [2.501, 6.365, 18.179], [9.621, 2.875, 17.788], [9.791, 7.083, 14.328], [2.777, 6.487, 15.404], [4.299, 7.844, 19.825], [7.97, 2.94, 20.51], [2.473, 2.321, 16.364], [5.061, 4.786, 21.935], [6.961, 2.623, 19.024], [1.908, 3.711, 15.61], [9.398, 10.028, 22.004], [6.745, 4.649, 20.771], [8.794, 4.536, 14.484], [9.937, 6.419, 18.712], [5.628, 9.576, 15.346], [6.044, 0.151, 19.943], [8.973, 8.533, 14.174], [6.652, 8.272, 20.699], [2.0, 3.339, 18.206], [9.064, 3.481, 16.081], [1.198, 1.593, 20.288], [3.624, 6.385, 16.837], [4.113, 2.136, 17.076], [4.488, 4.953, 16.853], [8.851, 8.786, 12.514], [1.413, 8.088, 20.319]]}, "structure_after_r2SCAN": {"cell_angstrom": [10.5, 10.5, 32.0], "elements": "Si Si O O Si O Si O Si Si O O O O O O Si O O Si O O Si O O O O O Si O O O O Si O O Si Si O O Si O Si Si O O Si Si O O O O O O Si O O O O O O O Si O O Si O Si Si O O Si O O O O O O Hf O Hf O O O Hf O O O O O O O Hf O O Hf O O O Hf O Hf Hf Hf Hf O Hf O Hf Hf O Hf O O O O O Hf O O Hf Hf O O Hf Hf O O O O O O O O O Hf Hf O O O Hf O Hf Hf O O O Tc O O O O O O O O Tc Tc Zr O O O O O O Zr O Tc O O Tc O Tc O O O O", "tags": "010100001110000111011110010011111110011000011100010101100011100111101110222111122111211111221222111121221221211221212112212121111211122211211112111111111111111111111111111111111", "positions_angstrom": [[4.026, 0.804, 6.215], [7.879, 4.241, 13.17], [7.85, 9.579, 5.369], [8.34, 6.08, 9.954], [6.425, 9.243, 6.127], [7.815, 1.216, 8.583], [9.622, 6.257, 6.044], [5.628, 2.714, 8.862], [5.852, 5.83, 11.755], [3.277, 4.444, 11.736], [10.291, 6.251, 11.556], [0.784, 2.546, 5.524], [5.471, 4.987, 5.576], [0.204, 5.222, 5.344], [9.85, 6.064, 7.663], [5.686, 7.406, 11.734], [7.121, 2.445, 9.294], [1.787, 10.19, 9.771], [6.724, 6.075, 7.636], [7.16, 5.393, 9.067], [10.314, 4.367, 9.73], [3.65, 4.092, 10.225], [9.388, 5.158, 10.814], [9.876, 7.841, 5.697], [8.093, 5.905, 5.535], [2.748, 3.08, 12.476], [2.8, 4.302, 5.464], [1.184, 4.244, 7.537], [5.064, 8.861, 11.88], [7.769, 3.873, 8.9], [1.327, 6.412, 9.393], [2.757, 2.164, 8.957], [6.843, 3.024, 13.312], [4.03, 3.25, 8.919], [5.987, 5.354, 10.196], [3.598, 0.368, 7.749], [8.024, 10.09, 8.493], [1.235, 6.712, 11.024], [4.938, 9.194, 13.471], [4.524, 2.376, 6.059], [1.084, 0.961, 5.828], [5.212, 10.276, 5.743], [9.383, 9.387, 5.939], [7.28, 0.231, 11.146], [8.858, 4.058, 11.883], [4.849, 1.496, 12.624], [1.238, 4.073, 5.925], [2.177, 0.593, 8.537], [4.113, 4.438, 7.716], [3.673, 8.859, 11.091], [6.049, 7.687, 5.728], [2.285, 5.721, 11.765], [2.629, 0.649, 5.347], [7.165, 1.838, 10.8], [6.304, 1.53, 13.374], [6.734, 9.429, 7.729], [9.28, 9.691, 7.544], [1.032, 0.646, 7.415], [7.082, 5.595, 12.786], [4.639, 4.992, 12.42], [1.307, 8.292, 11.46], [10.432, 10.447, 5.246], [4.257, 4.004, 6.159], [7.401, 0.444, 12.766], [4.438, 4.882, 19.95], [2.26, 9.587, 11.206], [8.228, 9.87, 10.104], [0.467, 5.274, 8.557], [3.253, 1.594, 12.927], [5.898, 9.926, 11.011], [2.41, 0.368, 12.223], [6.55, 6.152, 6.042], [6.172, 9.927, 25.587], [8.638, 8.508, 24.245], [3.623, 10.051, 25.7], [7.631, 8.691, 14.778], [10.471, 9.56, 14.492], [0.887, 1.428, 23.666], [3.322, 6.675, 20.078], [11.146, 10.078, 25.744], [10.474, 1.504, 25.391], [1.849, 4.966, 19.866], [0.866, 8.281, 23.657], [5.449, 7.708, 16.496], [10.241, 4.841, 25.258], [10.252, 4.822, 16.337], [8.524, 9.43, 18.187], [7.275, 6.751, 22.092], [2.126, 3.258, 21.924], [0.923, 4.91, 23.633], [3.734, 6.708, 25.628], [8.662, 4.656, 24.074], [0.8, 1.292, 21.508], [1.238, 3.167, 25.537], [9.107, 6.534, 25.718], [7.394, 10.112, 24.018], [6.027, 10.125, 17.192], [1.951, 10.124, 22.079], [10.027, 3.142, 21.751], [0.683, 4.486, 18.124], [6.202, 1.452, 23.782], [5.711, 8.407, 21.529], [4.877, 8.39, 25.139], [2.567, 3.163, 24.012], [5.766, 1.222, 21.335], [3.39, 8.417, 23.725], [2.279, 10.114, 24.094], [6.103, 5.004, 23.631], [4.929, 1.204, 25.391], [8.454, 6.595, 20.428], [1.65, 1.28, 16.758], [10.299, 8.183, 25.296], [1.047, 6.594, 25.6], [4.622, 6.724, 21.717], [3.468, 4.955, 23.784], [7.52, 2.569, 21.665], [6.455, 1.894, 26.399], [0.723, 4.908, 21.577], [9.816, 8.299, 19.911], [9.325, 3.114, 26.1], [7.603, 6.482, 24.201], [8.611, 10.081, 20.248], [8.713, 1.024, 24.67], [9.743, 4.632, 19.808], [4.997, 5.091, 25.293], [6.164, 1.52, 17.942], [9.964, 2.11, 15.139], [6.066, 8.5, 23.516], [4.727, 10.117, 21.491], [4.153, 3.168, 25.462], [2.071, 6.552, 21.906], [10.029, 6.561, 21.696], [9.527, 1.496, 20.092], [6.226, 6.92, 25.575], [3.407, 1.299, 23.87], [2.361, 6.618, 24.03], [6.604, 8.374, 18.326], [9.369, 7.777, 16.324], [6.685, 4.447, 26.079], [4.872, 1.977, 19.416], [3.238, 3.124, 20.011], [7.358, 10.344, 21.969], [0.868, 8.398, 21.435], [7.514, 2.961, 25.16], [3.103, 1.442, 14.548], [7.629, 2.694, 16.544], [0.741, 9.191, 17.579], [9.99, 8.134, 17.848], [6.132, 0.991, 14.891], [4.799, 3.019, 21.715], [7.863, 6.825, 18.438], [3.202, 6.422, 17.792], [10.008, 2.875, 17.704], [9.968, 6.882, 14.068], [3.307, 6.61, 15.014], [5.0, 7.878, 19.447], [8.615, 3.136, 20.434], [2.812, 2.328, 16.189], [5.643, 4.89, 21.628], [7.701, 2.738, 19.006], [2.25, 3.753, 15.475], [10.075, 10.086, 21.619], [7.455, 4.76, 20.627], [8.593, 4.334, 14.607], [10.785, 6.587, 18.245], [5.959, 9.548, 15.141], [6.829, 0.489, 19.581], [9.319, 8.429, 13.999], [7.315, 8.431, 20.282], [2.454, 3.46, 17.964], [9.242, 3.289, 16.064], [1.904, 1.632, 19.963], [4.219, 6.381, 16.389], [4.462, 2.099, 16.82], [5.011, 4.91, 16.289], [8.993, 8.704, 12.377], [2.102, 8.213, 19.953]]}, "run_times": ["melt and quench of 2 cells with the learned potential PET-MAD, 64 runs (177 atoms): 2,389 to 5,946 s each on 4 vCPUs (AMD EPYC, Intel Xeon).", "r²SCAN relaxation, 128 runs (177 atoms): 175 to 1,146 s each on 16 vCPUs (AMD EPYC, Intel Xeon).", "HSE06 single point, 2 runs (177 atoms): 829 to 1,433 s each on 16 vCPUs (AMD EPYC, Intel Xeon)."]}